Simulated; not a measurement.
{"formula": "Na2Sr3ThS6", "space_group": "C2/m", "property": "spin–orbit splittings at the band edges", "method": {"name": "r²SCAN with spin–orbit coupling", "program": "dft", "known_error": "In our tests on 11 semiconductors with no atom heavier than tellurium, r²SCAN's split-off energies were typically 5% under the measured ones (in Carrier and Wei, arXiv:cond-mat/0403409), while its gaps are usually too narrow, and its spin splittings have had only one test against measurement (Sakano et al., arXiv:1205.3005)."}, "notes": ["The bands, and so the gap, were made self-consistent with spin–orbit coupling, with no atom moved.", "The crystal has an inversion, which with time reversal keeps every level twofold, so no band's spins are split.", "Coordinates of k are in the reciprocal axes of the conventional cell.", "The remaining notes are on the crystal's structure and ground state.", "The gap in r²SCAN+rVV10 is typically 20 to 30% too narrow, by our tests."], "structure": {"cell": {"a": 7.225, "b": 12.5, "c": 7.179, "beta": 109.43}, "sites": [["Na", "4g", 0, 0.1652, 0], ["Sr", "2c", 0, 0, 0.5], ["Sr", "4h", 0, 0.3281, 0.5], ["Th", "2b", 0, 0.5, 0], ["S", "4i", 0.2642, 0, 0.241], ["S", "8j", 0.2392, 0.3409, 0.2399]], "relaxed_in": "r²SCAN+rVV10", "starting_structure": "a calculated one from the Alexandria database"}, "values": {"r²SCAN_gap_without_the_coupling_eV": 3.05, "r²SCAN_gap_with_the_coupling_eV": 3.02, "valence_top_at": "Γ", "conduction_bottom_at": "zone-boundary point k = (0, 1, 0)", "valence_split_off_energy_eV": 0.11, "valence_spin_splitting_meV": 0, "valence_spin_splitting_coefficient_α_eV_Å": 0, "conduction_spin_splitting_meV": 0, "conduction_spin_splitting_coefficient_α_eV_Å": 0}, "ground_state": {"method": "r²SCAN+rVV10", "program": "dft", "energy_above_hull_meV_per_atom": 14, "magnetic_order": "none"}, "notes_on_the_results": {"notes": ["Without the coupling, the valence edge at Γ has three levels within 49 meV. With it, the second pair of levels there lies 29 meV lower than the first, and the third 131 meV lower. That fits one threefold level which the crystal field has split, with a split-off energy of 111 meV, though the levels' orbitals weren't examined.", "Without the coupling, the conduction edge isn't a threefold level that lies clear of the other bands, so it gets no split-off energy."]}, "run_times": {"this_property": ["r²SCAN single point, 2 runs (12 atoms): 10 s (36 k-points) and 31 s (150 k-points) on 4 vCPUs (Intel Xeon).", "r²SCAN single point with band energies (12 atoms, 36 k-points, bands at 84 k-points): 16 s on 16 vCPUs (Intel Xeon).", "r²SCAN single point with band energies (12 atoms, 36 k-points, bands at 10 k-points): 9 s on 4 vCPUs (Intel Xeon).", "r²SCAN+SOC single point with band energies (12 atoms, 36 k-points, with a search for the band edges over many further k-points): 11 s on 16 vCPUs (Intel Xeon).", "Together these used 11 vCPU-minutes."]}}